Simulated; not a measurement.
{"step": "C2H6* → 2 CH3*", "face": "Ni(111)", "about": "Part of a network of reactions for the thermal atomic layer deposition of Ni on itself. The slab was cut from the crystal at rev-vdW-DF2's lattice (a = 3.497 Å), and is 6.1 Å thick, with its lowest 50% of atoms held. It's a magnet in rev-vdW-DF2, with up to 0.7 μB on an atom, and the learned potentials that proposed its structures take no spin. In rev-vdW-DF2's tests of this slab with Cl, CO and an adatom, a finer k-mesh than the energies' moved an energy of adsorption by up to 0.01 eV (0.8%), a wider cell (where the site was the same) by 0.007 eV (0.4%), and more held layers by 0.01 eV (0.6%), where the percentages are of those energies' mean size. r²SCAN+rVV10 makes the clean slab a stronger magnet than rev-vdW-DF2 does (0.81 μB an atom against 0.65), and can stand apart on it: counted from CH₄ and H₂, it puts a C atom 0.48 eV higher, against at most 0.13 on the pure metals without spin.", "method": "Plane-wave PAW DFT in our DFT code. rev-vdW-DF2 made the structures and vibrations, from starts that learned potentials proposed, and r²SCAN+rVV10, optB88-vdW and RPBE are single points on those structures. optB88-vdW is close kin to rev-vdW-DF2, so their agreement shows little, and RPBE has no dispersion, so it binds large fragments too weakly. A star marks what is adsorbed. Each fragment is alone in its cell on a clean face, where a film that grows is crowded and rough. Energies are electronic, with no zero-point energy unless they say so. The slab is Ni64, with its lowest 32 atoms held, in a cell of 0.85 nm² by 22.5 Å, with a dipole correction. Its k-mesh is 2×2 shifted for structures and 3×3 shifted for energies, which are extrapolated from a Gaussian smearing of 0.2 eV. Each energy had a search for lower electronic states. rev-vdW-DF2's also tested for a magnet, and the other methods have spin only where it found one. Wavenumbers are with the slab held still, so by the reduced mass the stretch of a bond to one of its atoms is too low, by up to about half where that atom is much the lighter. Reactants and products are each at their lowest found, and apart, from runs that aren't among those timed here. Free molecules and solids were relaxed in rev-vdW-DF2 too, in cells and meshes of their own, and each method has one cutoff for them and the slab. Atoms count as bonded within 1.22 times the sum of their covalent radii plus 0.1 Å, and hollows of different stacking aren't told apart.", "search": "The learned potential PET-MAD began 18 scans and 40 guesses with the bonds half made, and refined the lowest, which it also tried at 24 other places. Another learned potential climbed from 32 copies of the lowest tops. DFT tried 4 of the lowest paths, and a lower one may exist. Moves between sites and conformers are taken to be faster than the step. One calculator jumped between all these structures, which is the likely cause of any warning on its trajectory's energy.", "known_errors": ["Against 15 barriers of small molecules on Ru, Rh, Ir and NiAl, derived from measurements (three are those of functionals that match molecular beams, one of them RPBE), the mean absolute error was 0.41 eV (46% of the mean size) in rev-vdW-DF2, 0.50 (55%) in r²SCAN+rVV10, 0.35 (39%) in optB88-vdW and 0.16 (18%) in RPBE. On average rev-vdW-DF2 put the 7 from the gas 0.56 eV (77%) too low, the 5 splittings on the surface 0.29 eV (31%) too low and the 3 recombinations 0.28 eV (22%) too high. In rev-vdW-DF2, 29 differences between them of over 0.2 eV (0.87 on average) were 58% off, and 86% had the right sign. So rev-vdW-DF2 missed our pass mark (0.2 eV and 25%, with differences under 50% off and 85% right in sign). RPBE met it. Trends between faces are barely tested. No measured case had a halogen, a precursor or a large ligand, or was on Mo or a silicide.", "A random 162 steps were searched again on PET-MAD alone, about three times as hard and from another seed. In rev-vdW-DF2 its top was over 0.1 eV lower (about 14% of a typical barrier) in 24, and that much higher in 11. Only 10 of the lower ones were converged saddles that lead to the products, and those were at most 0.5 eV lower.", "As a test of the program alone, VASP made r²SCAN+rVV10 single points on the same structures for 1099 steps of smaller fragments without spin. Its barriers differed from our DFT code's by a mean 0.004 eV (0.6% of their mean size), and by at most 0.03."], "outcome": "The top is a saddle that was converged on DFT's forces, with a negative curvature along its mode. DFT relaxations from its two sides gave the structures before and after it. Those could stop at 0.05 eV/Å, so either may be a shelf and no true minimum.", "top_above_the_reactants_eV": {"rev-vdW-DF2": 2.12, "r²SCAN+rVV10": 2.25, "optB88-vdW": 2.21, "RPBE": 2.59, "range": "0.47 eV, 21% of their mean size (0.13 eV without RPBE)"}, "top_above_the_free_molecule_eV": {"rev-vdW-DF2": 1.88, "r²SCAN+rVV10": 1.95, "optB88-vdW": 1.91, "RPBE": 2.76, "range": "0.88 eV, 41% of their mean size (0.07 eV without RPBE)", "signs": "agree"}, "reaction_energy_eV": {"rev-vdW-DF2": 0.07, "r²SCAN+rVV10": -0.12, "optB88-vdW": 0.27, "RPBE": 0.76, "range": "0.88 eV, 289% of their mean size (0.39 eV without RPBE)", "signs": "differ"}, "rates": {"about": "By transition-state theory, at kT/h over the highest in free energy of the top and the two sides, with no tunnelling, diffusion or count of equivalent paths. Where two fragments meet, a constant is per site, and is to be multiplied by both coverages. The adsorbate's atoms vibrate harmonically on a rigid slab, with imaginary modes and those under 50 cm⁻¹ raised to that, which understates the entropy of what is loosely bound.", "°C": [200, 300, 400], "forward": {"rev-vdW-DF2_zero_point_change_to_the_top_eV": -0.16, "rev-vdW-DF2_prefactor_over_the_top_at_300_°C_per_s": "1.2e+11", "log10_rate_constant_per_s": {"rev-vdW-DF2": [-9.8, -6.1, -3.6], "r²SCAN+rVV10": [-11.3, -7.3, -4.6], "optB88-vdW": [-10.8, -7.0, -4.3], "RPBE": [-14.9, -10.3, -7.1], "range": [5.1, 4.2, 3.5], "range_without_RPBE": [1.5, 1.2, 1.0]}}, "backward": {"rev-vdW-DF2_zero_point_change_to_the_top_eV": 0.04, "rev-vdW-DF2_prefactor_over_the_top_at_300_°C_per_s": "2.9e+13", "log10_rate_constant_per_s": {"rev-vdW-DF2": [-8.8, -4.9, -2.2], "r²SCAN+rVV10": [-12.3, -7.8, -4.7], "optB88-vdW": [-7.7, -4.0, -1.4], "RPBE": [-6.5, -3.0, -0.6], "range": [5.8, 4.8, 4.1], "range_without_RPBE": [4.6, 3.8, 3.3]}}, "from_the_gas": {"about": "Of an ideal gas that is trapped at every collision, and then either leaves or takes this step, on 15 sites a nm².", "collisions_per_site_and_s_at_10_Pa": [15000.0, 13000.0, 12000.0], "log10_chance_per_collision": {"rev-vdW-DF2": [-21.5, -18.1, -15.7], "r²SCAN+rVV10": [-22.3, -18.8, -16.3], "optB88-vdW": [-21.8, -18.4, -15.9], "RPBE": [-30.9, -25.9, -22.3], "range": [9.4, 7.8, 6.6], "range_without_RPBE": [0.8, 0.7, 0.6]}}}, "in_rev-vdW-DF2": {"apart": {"C2H6*": "no bond to the slab", "CH3*": "C to 3 Ni"}, "along_the_path": {"before": {"eV_against_the_top_on_the_structures_mesh": -2.12, "parting_C1–C5_Å": 1.52, "bonded": "no bond to the slab"}, "top": {"eV_against_the_top_on_the_structures_mesh": 0.0, "parting_C1–C5_Å": 1.95, "bonded": "C to 1 Ni (×2); H to 1 Ni"}, "after": {"eV_against_the_top_on_the_structures_mesh": -1.98, "parting_C1–C5_Å": 3.81, "bonded": "C to 3 Ni (×2)"}}, "at_the_top": {"bonds_to_the_slab_Å": {"C1–Ni(s)": [2.02], "C5–Ni(s)": [2.02], "H6–Ni(s)": [1.82]}, "own_bonds_Å": {"C1–H2": 1.09, "C1–H3": 1.15, "C1–H4": 1.1, "C5–H6": 1.16, "C5–H7": 1.09, "C5–H8": 1.1}, "bader_charge_e": -0.11, "bader_charges_e": {"C1": -0.15, "H2": 0.04, "H3": 0.0, "H4": 0.05, "C5": -0.15, "H6": -0.0, "H7": 0.04, "H8": 0.05}, "work_function_eV": {"clean": 5.33, "with_it": 4.41}, "d_band_centre_of_the_bonded_atoms_when_clean_eV": -1.46, "moment_of_the_cell_μB": {"clean": 41.45, "with_it": 40.83}, "largest_move_of_a_slab_atom_Å": 0.47, "wavenumbers_cm-1": "553i 86 95 101 261 322 337 380 678 714 826 857 1177 1202 1312 1316 1390 1412 2273 2339 2965 2976 3053 3060", "structure_Å": "C1 0.00 0.00 2.24; H2 -1.01 0.27 2.58; H3 -0.05 -0.99 1.67; H4 0.63 -0.29 3.09; C5 0.97 1.70 2.23; H6 1.04 2.69 1.65; H7 1.96 1.42 2.59; H8 0.32 2.01 3.06; Ni(s) 0.48 0.84 0.47; Ni(s) 1.73 2.98 -0.01"}}, "notes": ["In RPBE the reactant lies above the free molecule at this structure, so that method's rates here mean little.", "No barrier was sought between the gas and its adsorbed state."], "run_times": ["a search for a fragment's poses with the learned potential PET-MAD (72 atoms): 195 s on 16 vCPUs (AMD EPYC).", "a search for a step's saddles with the learned potential PET-MAD (72 atoms): 1,902 s on 16 vCPUs (AMD EPYC).", "rev-vdW-DF2 search for a saddle and its ends in our DFT code, with the learned potential PET-MAD choosing the steps, 2 runs (72 atoms): 2,326 to 2,528 s each on 16 vCPUs (Intel Xeon).", "rev-vdW-DF2 relaxation of a slab in our DFT code (64 atoms): 78 s on 16 vCPUs (AMD EPYC).", "rev-vdW-DF2 single point on a slab in our DFT code, with a search for lower electronic states, 3 runs (64 to 72 atoms): 145 to 168 s each on 16 vCPUs (AMD EPYC, Intel Xeon).", "r²SCAN+rVV10 single point on a slab in our DFT code, with a search for lower electronic states, 2 runs (64 to 72 atoms): 330 to 550 s each on 16 vCPUs (AMD EPYC, Intel Xeon).", "optB88-vdW single point on a slab in our DFT code, with a search for lower electronic states, 2 runs (64 to 72 atoms): 158 to 325 s each on 16 vCPUs (AMD EPYC).", "RPBE single point on a slab in our DFT code, with a search for lower electronic states, 2 runs (64 to 72 atoms): 177 to 316 s each on 16 vCPUs (Intel Xeon).", "searches for saddles and their ends with a learned potential, and not DFT (72 atoms): 14 s on one shared H100.", "rev-vdW-DF2 force constants of an adsorbate by finite differences in our DFT code, 2 runs (72 atoms): 370 to 619 s each on 16 vCPUs (AMD EPYC, Intel Xeon)."]}